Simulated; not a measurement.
{"what_changes": "both electrodes", "about": "These values are gathered from the members' own records, and the series may have further members that aren't given here. A pair of members is compared in the methods that have both. The methods disagree on it if two put it in opposite orders, each by more than any stated margin, and it's otherwise too close to tell if one is within that margin. Signs are counted likewise. A percentage is null where the mean size is within the margin. Agreement between methods doesn't show that they're right.", "quantities": [{"quantity": "the electron barrier at the top electrode, with the polarisation pointing towards it, with HSE06's band edges, in eV", "methods_and_checks": ["Each is a shorted, periodic stack at 0 K, relaxed in r²SCAN+rVV10 in VASP from one domain, with interfaces that the learned potential PET-MAD proposed. The other methods are single points on that structure. The electrodes are strained onto the film, by amounts and in cells that can differ between members. An alloy is one ordered arrangement. A stack with an electrode of pure Fe, Co or Ni has collinear spin, and any other has no spin, even if it's magnetic. A barrier is the distance from the Fermi level to the film's band edge, extrapolated to its outermost cations along the straight line of the electrostatic potential at its middle's atoms, whose slope is the field. In a polar (001) fluorite that line is fitted with a tail from each face, which falls to 31% a plane, so its field is the one that the middle would have without the faces' distortions. The values with HSE06's edges are r²SCAN+rVV10's, moved by HSE06's shift of the edge in the film's bulk, so for one bulk their changes are r²SCAN+rVV10's own. These ideal interfaces miss our marks against measured ones, which are rough, oxidised and full of defects. Our 52 barriers with HSE06's edges are a mean of 0.6 eV (28%) off, counting three that we couldn't calculate as wholly wrong, and their changes between electrodes 0.47 eV (94%), with 71% of signs right. In GaN the Fermi level always came out too near the valence band, by up to 1.2 eV. In our own tests, HSE06 in the whole stack differed from its edges alone by a mean of 0.15 eV, and by up to 0.7 (25%). An electrode twice as thick moved two stacks' barriers by up to 0.07 eV (3%), and Quantum ESPRESSO matched VASP's PBEsol barriers to a mean of 0.01 eV (under 1%). Faces of nearly the same energy can have very different barriers, and the search can miss a lower one. Between HfO₂, Hf₀.₅Zr₀.₅O₂ and ZrO₂ on one electrode, beyond the usual shift between those films, 30% of the barriers differed by over 0.25 eV (14% of their mean), and the worst by 2.5 eV, which can reverse the change on switching. So such a difference may come from the face that was found, and not from the film or electrode."], "members": [{"member": "Ag(111)", "note": "Its cell has 46 Å², with an electrode strained by up to 6%.", "HSE06's edges on r²SCAN+rVV10's line-up": 1.57}, {"member": "Al(111)", "note": "Its cell has 46 Å², with an electrode strained by up to 4%.", "HSE06's edges on r²SCAN+rVV10's line-up": 1.4}, {"member": "Au(111)", "note": "Its cell has 46 Å², with an electrode strained by up to 7%. It has doubts on a distorted electrode.", "HSE06's edges on r²SCAN+rVV10's line-up": 2.26}, {"member": "Co(0001)", "note": "Its cell has 46 Å², with an electrode strained by up to 3%. It has doubts on a distorted electrode.", "HSE06's edges on r²SCAN+rVV10's line-up": 1.84}, {"member": "Cr(111)", "note": "Its cell has 46 Å², with an electrode strained by up to 7%. It has doubts on a distorted electrode and spin.", "HSE06's edges on r²SCAN+rVV10's line-up": 1.74}, {"member": "Cu(111)", "note": "Its cell has 46 Å², with an electrode strained by up to 5%.", "HSE06's edges on r²SCAN+rVV10's line-up": 1.76}, {"member": "Ir(111)", "note": "Its cell has 46 Å², with an electrode strained by up to 2%.", "HSE06's edges on r²SCAN+rVV10's line-up": 2.5}, {"member": "Mo(111)", "note": "Its cell has 46 Å², with an electrode strained by up to 7%.", "HSE06's edges on r²SCAN+rVV10's line-up": 1.52}, {"member": "Mo-ended MoN(0001)", "note": "Its cell has 46 Å², with an electrode strained by up to 5%.", "HSE06's edges on r²SCAN+rVV10's line-up": 1.46}, {"member": "N-ended MoN(0001)", "note": "Its cell has 46 Å², with an electrode strained by up to 5%. It has doubts on a distorted electrode.", "HSE06's edges on r²SCAN+rVV10's line-up": 3.05}, {"member": "N-ended VN(111)", "note": "Its cell has 46 Å², with an electrode strained by up to 6%. It has doubts on a distorted electrode.", "HSE06's edges on r²SCAN+rVV10's line-up": 1.89}, {"member": "N-ended WN(0001)", "note": "Its cell has 46 Å², with an electrode strained by up to 4%. The film is reconstructed at the face that the polarisation points towards, which can move a barrier by several tenths of an eV. It has doubts on a distorted electrode.", "HSE06's edges on r²SCAN+rVV10's line-up": 3.15}, {"member": "Ni(111)", "note": "Its cell has 46 Å², with an electrode strained by up to 3%.", "HSE06's edges on r²SCAN+rVV10's line-up": 1.9}, {"member": "Pd(111)", "note": "Its cell has 46 Å², with an electrode strained by up to 2%.", "HSE06's edges on r²SCAN+rVV10's line-up": 2.4}, {"member": "Pt(111)", "note": "Its cell has 46 Å², with an electrode strained by up to 3%.", "HSE06's edges on r²SCAN+rVV10's line-up": 2.59}, {"member": "Re(0001)", "note": "Its cell has 46 Å², with an electrode strained by up to 2%.", "HSE06's edges on r²SCAN+rVV10's line-up": 1.58}, {"member": "Rh(111)", "note": "Its cell has 46 Å², with an electrode strained by up to 4%.", "HSE06's edges on r²SCAN+rVV10's line-up": 2.42}, {"member": "Ru(0001)", "note": "Its cell has 46 Å², with an electrode strained by up to 3%.", "HSE06's edges on r²SCAN+rVV10's line-up": 2.27}, {"member": "Si-ended CoSi₂(111)", "note": "Its cell has 46 Å², with an electrode strained by up to 4%.", "HSE06's edges on r²SCAN+rVV10's line-up": 1.85}, {"member": "Si-ended NiSi₂(111)", "note": "Its cell has 46 Å², with an electrode strained by up to 6%. The film is reconstructed at the face that the polarisation points away from, which can move a barrier by several tenths of an eV.", "HSE06's edges on r²SCAN+rVV10's line-up": 1.67}, {"member": "Ti(0001)", "note": "Its cell has 46 Å², with an electrode strained by up to 7%. It has doubts on a distorted electrode. ", "HSE06's edges on r²SCAN+rVV10's line-up": 1.42}, {"member": "V(111)", "note": "Its cell has 46 Å², with an electrode strained by up to 2%. It has doubts on a distorted electrode and spin.", "HSE06's edges on r²SCAN+rVV10's line-up": 1.43}, {"member": "V-ended VN(111)", "note": "Its cell has 46 Å², with an electrode strained by up to 6%. It has doubts on a distorted electrode.", "HSE06's edges on r²SCAN+rVV10's line-up": 1.43}, {"member": "W(111)", "note": "Its cell has 46 Å², with an electrode strained by up to 7%.", "HSE06's edges on r²SCAN+rVV10's line-up": 1.43}, {"member": "W-ended WN(0001)", "note": "Its cell has 46 Å², with an electrode strained by up to 4%."}]}, {"quantity": "the electron barrier at the top electrode, with the polarisation pointing towards it, in eV", "methods_and_checks": ["Each is a shorted, periodic stack at 0 K, relaxed in r²SCAN+rVV10 in VASP from one domain, with interfaces that the learned potential PET-MAD proposed. The other methods are single points on that structure. The electrodes are strained onto the film, by amounts and in cells that can differ between members. An alloy is one ordered arrangement. A stack with an electrode of pure Fe, Co or Ni has collinear spin, and any other has no spin, even if it's magnetic. A barrier is the distance from the Fermi level to the film's band edge, extrapolated to its outermost cations along the straight line of the electrostatic potential at its middle's atoms, whose slope is the field. In a polar (001) fluorite that line is fitted with a tail from each face, which falls to 31% a plane, so its field is the one that the middle would have without the faces' distortions. These ideal interfaces miss our marks against measured ones, which are rough, oxidised and full of defects. Our 52 barriers with HSE06's edges are a mean of 0.6 eV (28%) off, counting three that we couldn't calculate as wholly wrong, and their changes between electrodes 0.47 eV (94%), with 71% of signs right. In GaN the Fermi level always came out too near the valence band, by up to 1.2 eV. In our own tests, HSE06 in the whole stack differed from its edges alone by a mean of 0.15 eV, and by up to 0.7 (25%). An electrode twice as thick moved two stacks' barriers by up to 0.07 eV (3%), and Quantum ESPRESSO matched VASP's PBEsol barriers to a mean of 0.01 eV (under 1%). Faces of nearly the same energy can have very different barriers, and the search can miss a lower one. Between HfO₂, Hf₀.₅Zr₀.₅O₂ and ZrO₂ on one electrode, beyond the usual shift between those films, 30% of the barriers differed by over 0.25 eV (14% of their mean), and the worst by 2.5 eV, which can reverse the change on switching. So such a difference may come from the face that was found, and not from the film or electrode."], "members": [{"member": "Ag(111)", "note": "Its cell has 46 Å², with an electrode strained by up to 6%.", "r²SCAN+rVV10": 1.16, "PBEsol": 0.99, "LDA": 0.95, "RPBE": 1.01, "TASK": 1.34}, {"member": "Al(111)", "note": "Its cell has 46 Å², with an electrode strained by up to 4%.", "r²SCAN+rVV10": 0.99, "PBEsol": 0.79, "LDA": 0.74, "RPBE": 0.85, "TASK": 1.27}, {"member": "Au(111)", "note": "Its cell has 46 Å², with an electrode strained by up to 7%. It has doubts on a distorted electrode.", "r²SCAN+rVV10": 1.86, "PBEsol": 1.62, "LDA": 1.57, "RPBE": 1.64, "TASK": 2.21}, {"member": "Co(0001)", "note": "Its cell has 46 Å², with an electrode strained by up to 3%. It has doubts on a distorted electrode.", "r²SCAN+rVV10": 1.43, "PBEsol": 1.23, "LDA": 1.2, "RPBE": 1.29}, {"member": "Cr(111)", "note": "Its cell has 46 Å², with an electrode strained by up to 7%. It has doubts on a distorted electrode and spin.", "r²SCAN+rVV10": 1.33, "PBEsol": 1.11, "LDA": 1.07, "RPBE": 1.17}, {"member": "Cu(111)", "note": "Its cell has 46 Å², with an electrode strained by up to 5%.", "r²SCAN+rVV10": 1.35, "PBEsol": 1.13, "LDA": 1.08, "RPBE": 1.18}, {"member": "Ir(111)", "note": "Its cell has 46 Å², with an electrode strained by up to 2%.", "r²SCAN+rVV10": 2.09, "PBEsol": 1.78, "LDA": 1.73, "RPBE": 1.84, "TASK": 2.49}, {"member": "Mo(111)", "note": "Its cell has 46 Å², with an electrode strained by up to 7%.", "r²SCAN+rVV10": 1.11, "PBEsol": 0.9, "LDA": 0.86, "RPBE": 0.95, "TASK": 1.36}, {"member": "Mo-ended MoN(0001)", "note": "Its cell has 46 Å², with an electrode strained by up to 5%.", "r²SCAN+rVV10": 1.05, "PBEsol": 0.87, "LDA": 0.84, "RPBE": 0.93, "TASK": 1.31}, {"member": "N-ended MoN(0001)", "note": "Its cell has 46 Å², with an electrode strained by up to 5%. It has doubts on a distorted electrode.", "r²SCAN+rVV10": 2.64, "PBEsol": 2.25, "LDA": 2.24, "RPBE": 2.31, "TASK": 3.1}, {"member": "N-ended VN(111)", "note": "Its cell has 46 Å², with an electrode strained by up to 6%. It has doubts on a distorted electrode.", "r²SCAN+rVV10": 1.48, "PBEsol": 1.24, "LDA": 1.22, "RPBE": 1.29}, {"member": "N-ended WN(0001)", "note": "Its cell has 46 Å², with an electrode strained by up to 4%. The film is reconstructed at the face that the polarisation points towards, which can move a barrier by several tenths of an eV. It has doubts on a distorted electrode.", "r²SCAN+rVV10": 2.74, "PBEsol": 2.34, "LDA": 2.32, "RPBE": 2.39, "TASK": 3.22}, {"member": "Ni(111)", "note": "Its cell has 46 Å², with an electrode strained by up to 3%.", "r²SCAN+rVV10": 1.49, "PBEsol": 1.34, "LDA": 1.32, "RPBE": 1.38}, {"member": "Pd(111)", "note": "Its cell has 46 Å², with an electrode strained by up to 2%.", "r²SCAN+rVV10": 2.0, "PBEsol": 1.74, "LDA": 1.71, "RPBE": 1.78, "TASK": 2.37}, {"member": "Pt(111)", "note": "Its cell has 46 Å², with an electrode strained by up to 3%.", "r²SCAN+rVV10": 2.18, "PBEsol": 1.9, "LDA": 1.85, "RPBE": 1.95, "TASK": 2.6}, {"member": "Re(0001)", "note": "Its cell has 46 Å², with an electrode strained by up to 2%.", "r²SCAN+rVV10": 1.18, "PBEsol": 0.99, "LDA": 0.95, "RPBE": 1.04, "TASK": 1.43}, {"member": "Rh(111)", "note": "Its cell has 46 Å², with an electrode strained by up to 4%.", "r²SCAN+rVV10": 2.01, "PBEsol": 1.73, "LDA": 1.69, "RPBE": 1.79, "TASK": 2.38}, {"member": "Ru(0001)", "note": "Its cell has 46 Å², with an electrode strained by up to 3%.", "r²SCAN+rVV10": 1.86, "PBEsol": 1.58, "LDA": 1.53, "RPBE": 1.64, "TASK": 2.21}, {"member": "Si-ended CoSi₂(111)", "note": "Its cell has 46 Å², with an electrode strained by up to 4%.", "r²SCAN+rVV10": 1.44, "PBEsol": 1.22, "LDA": 1.17, "RPBE": 1.28}, {"member": "Si-ended NiSi₂(111)", "note": "Its cell has 46 Å², with an electrode strained by up to 6%. The film is reconstructed at the face that the polarisation points away from, which can move a barrier by several tenths of an eV.", "r²SCAN+rVV10": 1.26, "PBEsol": 1.02, "LDA": 0.97, "RPBE": 1.09}, {"member": "Ti(0001)", "note": "Its cell has 46 Å², with an electrode strained by up to 7%. It has doubts on a distorted electrode. ", "r²SCAN+rVV10": 1.01, "PBEsol": 0.83, "LDA": 0.79, "RPBE": 0.88, "TASK": 1.25}, {"member": "V(111)", "note": "Its cell has 46 Å², with an electrode strained by up to 2%. It has doubts on a distorted electrode and spin.", "r²SCAN+rVV10": 1.02, "PBEsol": 0.84, "LDA": 0.81, "RPBE": 0.89}, {"member": "V-ended VN(111)", "note": "Its cell has 46 Å², with an electrode strained by up to 6%. It has doubts on a distorted electrode.", "r²SCAN+rVV10": 1.02, "PBEsol": 0.85, "LDA": 0.82, "RPBE": 0.91}, {"member": "W(111)", "note": "Its cell has 46 Å², with an electrode strained by up to 7%.", "r²SCAN+rVV10": 1.02, "PBEsol": 0.83, "LDA": 0.8, "RPBE": 0.88, "TASK": 1.26}, {"member": "W-ended WN(0001)", "note": "Its cell has 46 Å², with an electrode strained by up to 4%.", "r²SCAN+rVV10": 1.81, "PBEsol": 1.54, "LDA": 1.5, "RPBE": 1.6, "TASK": 2.17}], "agreement": {"margin": 0.05, "all methods": {"on_each_member's_sign": {"agree": 25, "disagree": 0}, "on_each_pair's_order": {"agree": 265, "disagree": 0, "too_close_to_tell": 35}}, "PBEsol against r²SCAN+rVV10": {"on_each_member's_sign": {"agree": 25, "disagree": 0}, "on_each_pair's_order": {"agree": 268, "disagree": 0, "too_close_to_tell": 32}, "mean_difference": -0.235, "mean_absolute_difference_as_percent_of_the_mean_size": 15.2, "mean_absolute_difference_in_changes_between_members_as_percent_of_their_mean_size": 12.0}, "LDA against r²SCAN+rVV10": {"on_each_member's_sign": {"agree": 25, "disagree": 0}, "on_each_pair's_order": {"agree": 267, "disagree": 0, "too_close_to_tell": 33}, "mean_difference": -0.272, "mean_absolute_difference_as_percent_of_the_mean_size": 17.6, "mean_absolute_difference_in_changes_between_members_as_percent_of_their_mean_size": 12.4}, "RPBE against r²SCAN+rVV10": {"on_each_member's_sign": {"agree": 25, "disagree": 0}, "on_each_pair's_order": {"agree": 270, "disagree": 0, "too_close_to_tell": 30}, "mean_difference": -0.183, "mean_absolute_difference_as_percent_of_the_mean_size": 11.9, "mean_absolute_difference_in_changes_between_members_as_percent_of_their_mean_size": 11.7}, "TASK against r²SCAN+rVV10": {"on_each_member's_sign": {"agree": 16, "disagree": 0}, "on_each_pair's_order": {"agree": 106, "disagree": 0, "too_close_to_tell": 14}, "mean_difference": 0.329, "mean_absolute_difference_as_percent_of_the_mean_size": 19.7, "mean_absolute_difference_in_changes_between_members_as_percent_of_their_mean_size": 15.0}}}, {"quantity": "the electron barrier at the top electrode, with the polarisation pointing away from it, with HSE06's band edges, in eV", "methods_and_checks": ["Each is a shorted, periodic stack at 0 K, relaxed in r²SCAN+rVV10 in VASP from one domain, with interfaces that the learned potential PET-MAD proposed. The other methods are single points on that structure. The electrodes are strained onto the film, by amounts and in cells that can differ between members. An alloy is one ordered arrangement. A stack with an electrode of pure Fe, Co or Ni has collinear spin, and any other has no spin, even if it's magnetic. A barrier is the distance from the Fermi level to the film's band edge, extrapolated to its outermost cations along the straight line of the electrostatic potential at its middle's atoms, whose slope is the field. In a polar (001) fluorite that line is fitted with a tail from each face, which falls to 31% a plane, so its field is the one that the middle would have without the faces' distortions. The values with HSE06's edges are r²SCAN+rVV10's, moved by HSE06's shift of the edge in the film's bulk, so for one bulk their changes are r²SCAN+rVV10's own. These ideal interfaces miss our marks against measured ones, which are rough, oxidised and full of defects. Our 52 barriers with HSE06's edges are a mean of 0.6 eV (28%) off, counting three that we couldn't calculate as wholly wrong, and their changes between electrodes 0.47 eV (94%), with 71% of signs right. In GaN the Fermi level always came out too near the valence band, by up to 1.2 eV. In our own tests, HSE06 in the whole stack differed from its edges alone by a mean of 0.15 eV, and by up to 0.7 (25%). An electrode twice as thick moved two stacks' barriers by up to 0.07 eV (3%), and Quantum ESPRESSO matched VASP's PBEsol barriers to a mean of 0.01 eV (under 1%). Faces of nearly the same energy can have very different barriers, and the search can miss a lower one. Between HfO₂, Hf₀.₅Zr₀.₅O₂ and ZrO₂ on one electrode, beyond the usual shift between those films, 30% of the barriers differed by over 0.25 eV (14% of their mean), and the worst by 2.5 eV, which can reverse the change on switching. So such a difference may come from the face that was found, and not from the film or electrode."], "members": [{"member": "Ag(111)", "note": "Its cell has 46 Å², with an electrode strained by up to 6%.", "HSE06's edges on r²SCAN+rVV10's line-up": 2.05}, {"member": "Al(111)", "note": "Its cell has 46 Å², with an electrode strained by up to 4%.", "HSE06's edges on r²SCAN+rVV10's line-up": 1.29}, {"member": "Au(111)", "note": "Its cell has 46 Å², with an electrode strained by up to 7%. It has doubts on a distorted electrode.", "HSE06's edges on r²SCAN+rVV10's line-up": 2.58}, {"member": "Co(0001)", "note": "Its cell has 46 Å², with an electrode strained by up to 3%. It has doubts on a distorted electrode.", "HSE06's edges on r²SCAN+rVV10's line-up": 1.79}, {"member": "Cr(111)", "note": "Its cell has 46 Å², with an electrode strained by up to 7%. It has doubts on a distorted electrode and spin.", "HSE06's edges on r²SCAN+rVV10's line-up": 1.35}, {"member": "Cu(111)", "note": "Its cell has 46 Å², with an electrode strained by up to 5%.", "HSE06's edges on r²SCAN+rVV10's line-up": 1.9}, {"member": "Ir(111)", "note": "Its cell has 46 Å², with an electrode strained by up to 2%.", "HSE06's edges on r²SCAN+rVV10's line-up": 2.3}, {"member": "Mo(111)", "note": "Its cell has 46 Å², with an electrode strained by up to 7%.", "HSE06's edges on r²SCAN+rVV10's line-up": 1.16}, {"member": "Mo-ended MoN(0001)", "note": "Its cell has 46 Å², with an electrode strained by up to 5%.", "HSE06's edges on r²SCAN+rVV10's line-up": 1.67}, {"member": "N-ended MoN(0001)", "note": "Its cell has 46 Å², with an electrode strained by up to 5%. It has doubts on a distorted electrode.", "HSE06's edges on r²SCAN+rVV10's line-up": 3.36}, {"member": "N-ended VN(111)", "note": "Its cell has 46 Å², with an electrode strained by up to 6%. It has doubts on a distorted electrode.", "HSE06's edges on r²SCAN+rVV10's line-up": 1.53}, {"member": "N-ended WN(0001)", "note": "Its cell has 46 Å², with an electrode strained by up to 4%. The film is reconstructed at the face that the polarisation points towards, which can move a barrier by several tenths of an eV. It has doubts on a distorted electrode.", "HSE06's edges on r²SCAN+rVV10's line-up": 4.06}, {"member": "Ni(111)", "note": "Its cell has 46 Å², with an electrode strained by up to 3%.", "HSE06's edges on r²SCAN+rVV10's line-up": 1.79}, {"member": "Pd(111)", "note": "Its cell has 46 Å², with an electrode strained by up to 2%.", "HSE06's edges on r²SCAN+rVV10's line-up": 2.56}, {"member": "Pt(111)", "note": "Its cell has 46 Å², with an electrode strained by up to 3%.", "HSE06's edges on r²SCAN+rVV10's line-up": 2.68}, {"member": "Re(0001)", "note": "Its cell has 46 Å², with an electrode strained by up to 2%.", "HSE06's edges on r²SCAN+rVV10's line-up": 1.8}, {"member": "Rh(111)", "note": "Its cell has 46 Å², with an electrode strained by up to 4%.", "HSE06's edges on r²SCAN+rVV10's line-up": 2.3}, {"member": "Ru(0001)", "note": "Its cell has 46 Å², with an electrode strained by up to 3%.", "HSE06's edges on r²SCAN+rVV10's line-up": 2.04}, {"member": "Si-ended CoSi₂(111)", "note": "Its cell has 46 Å², with an electrode strained by up to 4%.", "HSE06's edges on r²SCAN+rVV10's line-up": 1.77}, {"member": "Si-ended NiSi₂(111)", "note": "Its cell has 46 Å², with an electrode strained by up to 6%. The film is reconstructed at the face that the polarisation points away from, which can move a barrier by several tenths of an eV.", "HSE06's edges on r²SCAN+rVV10's line-up": 1.27}, {"member": "Ti(0001)", "note": "Its cell has 46 Å², with an electrode strained by up to 7%. It has doubts on a distorted electrode. ", "HSE06's edges on r²SCAN+rVV10's line-up": 1.32}, {"member": "V(111)", "note": "Its cell has 46 Å², with an electrode strained by up to 2%. It has doubts on a distorted electrode and spin.", "HSE06's edges on r²SCAN+rVV10's line-up": 1.27}, {"member": "V-ended VN(111)", "note": "Its cell has 46 Å², with an electrode strained by up to 6%. It has doubts on a distorted electrode.", "HSE06's edges on r²SCAN+rVV10's line-up": 1.12}, {"member": "W(111)", "note": "Its cell has 46 Å², with an electrode strained by up to 7%.", "HSE06's edges on r²SCAN+rVV10's line-up": 1.26}, {"member": "W-ended WN(0001)", "note": "Its cell has 46 Å², with an electrode strained by up to 4%.", "HSE06's edges on r²SCAN+rVV10's line-up": 1.61}]}, {"quantity": "the electron barrier at the top electrode, with the polarisation pointing away from it, in eV", "methods_and_checks": ["Each is a shorted, periodic stack at 0 K, relaxed in r²SCAN+rVV10 in VASP from one domain, with interfaces that the learned potential PET-MAD proposed. The other methods are single points on that structure. The electrodes are strained onto the film, by amounts and in cells that can differ between members. An alloy is one ordered arrangement. A stack with an electrode of pure Fe, Co or Ni has collinear spin, and any other has no spin, even if it's magnetic. A barrier is the distance from the Fermi level to the film's band edge, extrapolated to its outermost cations along the straight line of the electrostatic potential at its middle's atoms, whose slope is the field. In a polar (001) fluorite that line is fitted with a tail from each face, which falls to 31% a plane, so its field is the one that the middle would have without the faces' distortions. These ideal interfaces miss our marks against measured ones, which are rough, oxidised and full of defects. Our 52 barriers with HSE06's edges are a mean of 0.6 eV (28%) off, counting three that we couldn't calculate as wholly wrong, and their changes between electrodes 0.47 eV (94%), with 71% of signs right. In GaN the Fermi level always came out too near the valence band, by up to 1.2 eV. In our own tests, HSE06 in the whole stack differed from its edges alone by a mean of 0.15 eV, and by up to 0.7 (25%). An electrode twice as thick moved two stacks' barriers by up to 0.07 eV (3%), and Quantum ESPRESSO matched VASP's PBEsol barriers to a mean of 0.01 eV (under 1%). Faces of nearly the same energy can have very different barriers, and the search can miss a lower one. Between HfO₂, Hf₀.₅Zr₀.₅O₂ and ZrO₂ on one electrode, beyond the usual shift between those films, 30% of the barriers differed by over 0.25 eV (14% of their mean), and the worst by 2.5 eV, which can reverse the change on switching. So such a difference may come from the face that was found, and not from the film or electrode."], "members": [{"member": "Ag(111)", "note": "Its cell has 46 Å², with an electrode strained by up to 6%.", "r²SCAN+rVV10": 1.64, "PBEsol": 1.46, "LDA": 1.43, "RPBE": 1.46, "TASK": 1.89}, {"member": "Al(111)", "note": "Its cell has 46 Å², with an electrode strained by up to 4%.", "r²SCAN+rVV10": 0.88, "PBEsol": 0.68, "LDA": 0.62, "RPBE": 0.74, "TASK": 1.12}, {"member": "Au(111)", "note": "Its cell has 46 Å², with an electrode strained by up to 7%. It has doubts on a distorted electrode.", "r²SCAN+rVV10": 2.17, "PBEsol": 1.9, "LDA": 1.85, "RPBE": 1.92, "TASK": 2.61}, {"member": "Co(0001)", "note": "Its cell has 46 Å², with an electrode strained by up to 3%. It has doubts on a distorted electrode.", "r²SCAN+rVV10": 1.38, "PBEsol": 1.21, "LDA": 1.19, "RPBE": 1.25}, {"member": "Cr(111)", "note": "Its cell has 46 Å², with an electrode strained by up to 7%. It has doubts on a distorted electrode and spin.", "r²SCAN+rVV10": 0.94, "PBEsol": 0.78, "LDA": 0.75, "RPBE": 0.82}, {"member": "Cu(111)", "note": "Its cell has 46 Å², with an electrode strained by up to 5%.", "r²SCAN+rVV10": 1.49, "PBEsol": 1.28, "LDA": 1.24, "RPBE": 1.3}, {"member": "Ir(111)", "note": "Its cell has 46 Å², with an electrode strained by up to 2%.", "r²SCAN+rVV10": 1.89, "PBEsol": 1.6, "LDA": 1.55, "RPBE": 1.66, "TASK": 2.29}, {"member": "Mo(111)", "note": "Its cell has 46 Å², with an electrode strained by up to 7%.", "r²SCAN+rVV10": 0.75, "PBEsol": 0.62, "LDA": 0.59, "RPBE": 0.65, "TASK": 0.95}, {"member": "Mo-ended MoN(0001)", "note": "Its cell has 46 Å², with an electrode strained by up to 5%.", "r²SCAN+rVV10": 1.26, "PBEsol": 1.06, "LDA": 1.02, "RPBE": 1.12, "TASK": 1.56}, {"member": "N-ended MoN(0001)", "note": "Its cell has 46 Å², with an electrode strained by up to 5%. It has doubts on a distorted electrode.", "r²SCAN+rVV10": 2.95, "PBEsol": 2.51, "LDA": 2.49, "RPBE": 2.57, "TASK": 3.44}, {"member": "N-ended VN(111)", "note": "Its cell has 46 Å², with an electrode strained by up to 6%. It has doubts on a distorted electrode.", "r²SCAN+rVV10": 1.12, "PBEsol": 0.91, "LDA": 0.9, "RPBE": 0.94}, {"member": "N-ended WN(0001)", "note": "Its cell has 46 Å², with an electrode strained by up to 4%. The film is reconstructed at the face that the polarisation points towards, which can move a barrier by several tenths of an eV. It has doubts on a distorted electrode.", "r²SCAN+rVV10": 3.65, "PBEsol": 3.15, "LDA": 3.11, "RPBE": 3.23, "TASK": 4.27}, {"member": "Ni(111)", "note": "Its cell has 46 Å², with an electrode strained by up to 3%.", "r²SCAN+rVV10": 1.38, "PBEsol": 1.3, "LDA": 1.29, "RPBE": 1.31}, {"member": "Pd(111)", "note": "Its cell has 46 Å², with an electrode strained by up to 2%.", "r²SCAN+rVV10": 2.15, "PBEsol": 1.89, "LDA": 1.86, "RPBE": 1.93, "TASK": 2.54}, {"member": "Pt(111)", "note": "Its cell has 46 Å², with an electrode strained by up to 3%.", "r²SCAN+rVV10": 2.27, "PBEsol": 1.98, "LDA": 1.94, "RPBE": 2.02, "TASK": 2.7}, {"member": "Re(0001)", "note": "Its cell has 46 Å², with an electrode strained by up to 2%.", "r²SCAN+rVV10": 1.39, "PBEsol": 1.17, "LDA": 1.12, "RPBE": 1.22, "TASK": 1.69}, {"member": "Rh(111)", "note": "Its cell has 46 Å², with an electrode strained by up to 4%.", "r²SCAN+rVV10": 1.89, "PBEsol": 1.63, "LDA": 1.59, "RPBE": 1.68, "TASK": 2.26}, {"member": "Ru(0001)", "note": "Its cell has 46 Å², with an electrode strained by up to 3%.", "r²SCAN+rVV10": 1.63, "PBEsol": 1.38, "LDA": 1.34, "RPBE": 1.44, "TASK": 1.96}, {"member": "Si-ended CoSi₂(111)", "note": "Its cell has 46 Å², with an electrode strained by up to 4%.", "r²SCAN+rVV10": 1.36, "PBEsol": 1.12, "LDA": 1.06, "RPBE": 1.18}, {"member": "Si-ended NiSi₂(111)", "note": "Its cell has 46 Å², with an electrode strained by up to 6%. The film is reconstructed at the face that the polarisation points away from, which can move a barrier by several tenths of an eV.", "r²SCAN+rVV10": 0.86, "PBEsol": 0.67, "LDA": 0.62, "RPBE": 0.72}, {"member": "Ti(0001)", "note": "Its cell has 46 Å², with an electrode strained by up to 7%. It has doubts on a distorted electrode. ", "r²SCAN+rVV10": 0.91, "PBEsol": 0.75, "LDA": 0.72, "RPBE": 0.8, "TASK": 1.14}, {"member": "V(111)", "note": "Its cell has 46 Å², with an electrode strained by up to 2%. It has doubts on a distorted electrode and spin.", "r²SCAN+rVV10": 0.86, "PBEsol": 0.71, "LDA": 0.68, "RPBE": 0.75}, {"member": "V-ended VN(111)", "note": "Its cell has 46 Å², with an electrode strained by up to 6%. It has doubts on a distorted electrode.", "r²SCAN+rVV10": 0.71, "PBEsol": 0.59, "LDA": 0.56, "RPBE": 0.62}, {"member": "W(111)", "note": "Its cell has 46 Å², with an electrode strained by up to 7%.", "r²SCAN+rVV10": 0.85, "PBEsol": 0.68, "LDA": 0.65, "RPBE": 0.72, "TASK": 1.09}, {"member": "W-ended WN(0001)", "note": "Its cell has 46 Å², with an electrode strained by up to 4%.", "r²SCAN+rVV10": 1.2, "PBEsol": 0.99, "LDA": 0.96, "RPBE": 1.05, "TASK": 1.51}], "agreement": {"margin": 0.05, "all methods": {"on_each_member's_sign": {"agree": 25, "disagree": 0}, "on_each_pair's_order": {"agree": 272, "disagree": 1, "too_close_to_tell": 27}}, "PBEsol against r²SCAN+rVV10": {"on_each_member's_sign": {"agree": 25, "disagree": 0}, "on_each_pair's_order": {"agree": 278, "disagree": 0, "too_close_to_tell": 22}, "mean_difference": -0.222, "mean_absolute_difference_as_percent_of_the_mean_size": 14.8, "mean_absolute_difference_in_changes_between_members_as_percent_of_their_mean_size": 12.4}, "LDA against r²SCAN+rVV10": {"on_each_member's_sign": {"agree": 25, "disagree": 0}, "on_each_pair's_order": {"agree": 274, "disagree": 0, "too_close_to_tell": 26}, "mean_difference": -0.258, "mean_absolute_difference_as_percent_of_the_mean_size": 17.2, "mean_absolute_difference_in_changes_between_members_as_percent_of_their_mean_size": 13.3}, "RPBE against r²SCAN+rVV10": {"on_each_member's_sign": {"agree": 25, "disagree": 0}, "on_each_pair's_order": {"agree": 278, "disagree": 0, "too_close_to_tell": 22}, "mean_difference": -0.179, "mean_absolute_difference_as_percent_of_the_mean_size": 11.9, "mean_absolute_difference_in_changes_between_members_as_percent_of_their_mean_size": 11.3}, "TASK against r²SCAN+rVV10": {"on_each_member's_sign": {"agree": 16, "disagree": 0}, "on_each_pair's_order": {"agree": 113, "disagree": 0, "too_close_to_tell": 7}, "mean_difference": 0.346, "mean_absolute_difference_as_percent_of_the_mean_size": 20.2, "mean_absolute_difference_in_changes_between_members_as_percent_of_their_mean_size": 14.1}}}, {"quantity": "the upward polarisation in the film's middle, as a share of the bulk's at the same strain, after relaxing from the upward state", "methods_and_checks": ["Each is a shorted, periodic stack at 0 K, relaxed in r²SCAN+rVV10 in VASP from one domain, with interfaces that the learned potential PET-MAD proposed. The other methods are single points on that structure. The electrodes are strained onto the film, by amounts and in cells that can differ between members. An alloy is one ordered arrangement. A stack with an electrode of pure Fe, Co or Ni has collinear spin, and any other has no spin, even if it's magnetic. The barriers' changes on switching also miss our mark. Eight are a mean of 0.7 eV (130%) from measured ones, which is worse than guessing no change. SrRuO₃'s screening length on BaTiO₃ is 2.1 and 3.4 times two measured ones. An electrode twice as thick moved two stacks' changes by 0.05 eV (14 and 10%). Faces of nearly the same energy can have very different barriers, and the search can miss a lower one. Between HfO₂, Hf₀.₅Zr₀.₅O₂ and ZrO₂ on one electrode, beyond the usual shift between those films, 30% of the barriers differed by over 0.25 eV (14% of their mean), and the worst by 2.5 eV, which can reverse the change on switching. So such a difference may come from the face that was found, and not from the film or electrode."], "members": [{"member": "Ag(111)", "note": "Its cell has 46 Å², with an electrode strained by up to 6%.", "r²SCAN+rVV10": 0.82}, {"member": "Al(111)", "note": "Its cell has 46 Å², with an electrode strained by up to 4%.", "r²SCAN+rVV10": 1.07}, {"member": "Au(111)", "note": "Its cell has 46 Å², with an electrode strained by up to 7%. It has doubts on a distorted electrode.", "r²SCAN+rVV10": 0.89}, {"member": "Co(0001)", "note": "Its cell has 46 Å², with an electrode strained by up to 3%. It has doubts on a distorted electrode.", "r²SCAN+rVV10": 1.01}, {"member": "Cr(111)", "note": "Its cell has 46 Å², with an electrode strained by up to 7%. It has doubts on a distorted electrode and spin.", "r²SCAN+rVV10": 1.21}, {"member": "Cu(111)", "note": "Its cell has 46 Å², with an electrode strained by up to 5%.", "r²SCAN+rVV10": 0.94}, {"member": "Ir(111)", "note": "Its cell has 46 Å², with an electrode strained by up to 2%.", "r²SCAN+rVV10": 1.09}, {"member": "Mo(111)", "note": "Its cell has 46 Å², with an electrode strained by up to 7%.", "r²SCAN+rVV10": 1.19}, {"member": "Mo-ended MoN(0001)", "note": "Its cell has 46 Å², with an electrode strained by up to 5%.", "r²SCAN+rVV10": 0.9}, {"member": "N-ended MoN(0001)", "note": "Its cell has 46 Å², with an electrode strained by up to 5%. It has doubts on a distorted electrode.", "r²SCAN+rVV10": 0.82}, {"member": "N-ended VN(111)", "note": "Its cell has 46 Å², with an electrode strained by up to 6%. It has doubts on a distorted electrode.", "r²SCAN+rVV10": 1.1}, {"member": "N-ended WN(0001)", "note": "Its cell has 46 Å², with an electrode strained by up to 4%. The film is reconstructed at the face that the polarisation points towards, which can move a barrier by several tenths of an eV. It has doubts on a distorted electrode.", "r²SCAN+rVV10": 0.53}, {"member": "Ni(111)", "note": "Its cell has 46 Å², with an electrode strained by up to 3%.", "r²SCAN+rVV10": 1.05}, {"member": "Pd(111)", "note": "Its cell has 46 Å², with an electrode strained by up to 2%.", "r²SCAN+rVV10": 0.95}, {"member": "Pt(111)", "note": "Its cell has 46 Å², with an electrode strained by up to 3%.", "r²SCAN+rVV10": 0.97}, {"member": "Re(0001)", "note": "Its cell has 46 Å², with an electrode strained by up to 2%.", "r²SCAN+rVV10": 0.94}, {"member": "Rh(111)", "note": "Its cell has 46 Å², with an electrode strained by up to 4%.", "r²SCAN+rVV10": 1.07}, {"member": "Ru(0001)", "note": "Its cell has 46 Å², with an electrode strained by up to 3%.", "r²SCAN+rVV10": 1.12}, {"member": "Si-ended CoSi₂(111)", "note": "Its cell has 46 Å², with an electrode strained by up to 4%.", "r²SCAN+rVV10": 1.06}, {"member": "Si-ended NiSi₂(111)", "note": "Its cell has 46 Å², with an electrode strained by up to 6%. The film is reconstructed at the face that the polarisation points away from, which can move a barrier by several tenths of an eV.", "r²SCAN+rVV10": 1.17}, {"member": "Ti(0001)", "note": "Its cell has 46 Å², with an electrode strained by up to 7%. It has doubts on a distorted electrode. ", "r²SCAN+rVV10": 1.08}, {"member": "V(111)", "note": "Its cell has 46 Å², with an electrode strained by up to 2%. It has doubts on a distorted electrode and spin.", "r²SCAN+rVV10": 1.05}, {"member": "V-ended VN(111)", "note": "Its cell has 46 Å², with an electrode strained by up to 6%. It has doubts on a distorted electrode.", "r²SCAN+rVV10": 1.12}, {"member": "W(111)", "note": "Its cell has 46 Å², with an electrode strained by up to 7%.", "r²SCAN+rVV10": 1.1}, {"member": "W-ended WN(0001)", "note": "Its cell has 46 Å², with an electrode strained by up to 4%.", "r²SCAN+rVV10": 1.26}]}, {"quantity": "the top electrode's electron barrier with the polarisation pointing away from it, less that with it pointing towards it, in eV", "methods_and_checks": ["Each is a shorted, periodic stack at 0 K, relaxed in r²SCAN+rVV10 in VASP from one domain, with interfaces that the learned potential PET-MAD proposed. The other methods are single points on that structure. The electrodes are strained onto the film, by amounts and in cells that can differ between members. An alloy is one ordered arrangement. A stack with an electrode of pure Fe, Co or Ni has collinear spin, and any other has no spin, even if it's magnetic. A barrier is the distance from the Fermi level to the film's band edge, extrapolated to its outermost cations along the straight line of the electrostatic potential at its middle's atoms, whose slope is the field. In a polar (001) fluorite that line is fitted with a tail from each face, which falls to 31% a plane, so its field is the one that the middle would have without the faces' distortions. A cubic electrode on a perovskite starts from one registry in both polarities, and otherwise each polarity has its own lowest interfaces. A change in their bonding can outweigh the imperfect screening, and reverse the sign. The barriers' changes on switching also miss our mark. Eight are a mean of 0.7 eV (130%) from measured ones, which is worse than guessing no change. SrRuO₃'s screening length on BaTiO₃ is 2.1 and 3.4 times two measured ones. An electrode twice as thick moved two stacks' changes by 0.05 eV (14 and 10%). Faces of nearly the same energy can have very different barriers, and the search can miss a lower one. Between HfO₂, Hf₀.₅Zr₀.₅O₂ and ZrO₂ on one electrode, beyond the usual shift between those films, 30% of the barriers differed by over 0.25 eV (14% of their mean), and the worst by 2.5 eV, which can reverse the change on switching. So such a difference may come from the face that was found, and not from the film or electrode."], "members": [{"member": "Ag(111)", "note": "Its cell has 46 Å², with an electrode strained by up to 6%.", "r²SCAN+rVV10": 0.48, "PBEsol": 0.47, "LDA": 0.48, "RPBE": 0.45, "TASK": 0.55}, {"member": "Al(111)", "note": "Its cell has 46 Å², with an electrode strained by up to 4%.", "r²SCAN+rVV10": -0.11, "PBEsol": -0.11, "LDA": -0.12, "RPBE": -0.11, "TASK": -0.16}, {"member": "Au(111)", "note": "Its cell has 46 Å², with an electrode strained by up to 7%. It has doubts on a distorted electrode.", "r²SCAN+rVV10": 0.31, "PBEsol": 0.28, "LDA": 0.28, "RPBE": 0.29, "TASK": 0.4}, {"member": "Co(0001)", "note": "Its cell has 46 Å², with an electrode strained by up to 3%. It has doubts on a distorted electrode.", "r²SCAN+rVV10": -0.06, "PBEsol": -0.02, "LDA": -0.02, "RPBE": -0.04}, {"member": "Cr(111)", "note": "Its cell has 46 Å², with an electrode strained by up to 7%. It has doubts on a distorted electrode and spin.", "r²SCAN+rVV10": -0.39}, {"member": "Cu(111)", "note": "Its cell has 46 Å², with an electrode strained by up to 5%.", "r²SCAN+rVV10": 0.14, "PBEsol": 0.14, "LDA": 0.15, "RPBE": 0.13}, {"member": "Ir(111)", "note": "Its cell has 46 Å², with an electrode strained by up to 2%.", "r²SCAN+rVV10": -0.2, "PBEsol": -0.18, "LDA": -0.18, "RPBE": -0.18, "TASK": -0.2}, {"member": "Mo(111)", "note": "Its cell has 46 Å², with an electrode strained by up to 7%.", "PBEsol": -0.28, "LDA": -0.27, "RPBE": -0.3, "TASK": -0.41}, {"member": "Mo-ended MoN(0001)", "note": "Its cell has 46 Å², with an electrode strained by up to 5%.", "r²SCAN+rVV10": 0.21, "PBEsol": 0.19, "LDA": 0.18, "RPBE": 0.19, "TASK": 0.25}, {"member": "N-ended MoN(0001)", "note": "Its cell has 46 Å², with an electrode strained by up to 5%. It has doubts on a distorted electrode.", "r²SCAN+rVV10": 0.31, "PBEsol": 0.25, "LDA": 0.24, "RPBE": 0.26, "TASK": 0.34}, {"member": "N-ended VN(111)", "note": "Its cell has 46 Å², with an electrode strained by up to 6%. It has doubts on a distorted electrode."}, {"member": "N-ended WN(0001)", "note": "Its cell has 46 Å², with an electrode strained by up to 4%. The film is reconstructed at the face that the polarisation points towards, which can move a barrier by several tenths of an eV. It has doubts on a distorted electrode.", "r²SCAN+rVV10": 0.92, "PBEsol": 0.81, "LDA": 0.79, "RPBE": 0.84, "TASK": 1.05}, {"member": "Ni(111)", "note": "Its cell has 46 Å², with an electrode strained by up to 3%.", "r²SCAN+rVV10": -0.11, "PBEsol": -0.05, "LDA": -0.03, "RPBE": -0.07}, {"member": "Pd(111)", "note": "Its cell has 46 Å², with an electrode strained by up to 2%.", "r²SCAN+rVV10": 0.15, "PBEsol": 0.15, "LDA": 0.15, "RPBE": 0.15, "TASK": 0.16}, {"member": "Pt(111)", "note": "Its cell has 46 Å², with an electrode strained by up to 3%.", "r²SCAN+rVV10": 0.09, "PBEsol": 0.08, "LDA": 0.08, "RPBE": 0.07, "TASK": 0.1}, {"member": "Re(0001)", "note": "Its cell has 46 Å², with an electrode strained by up to 2%.", "r²SCAN+rVV10": 0.22, "PBEsol": 0.18, "LDA": 0.17, "RPBE": 0.19, "TASK": 0.26}, {"member": "Rh(111)", "note": "Its cell has 46 Å², with an electrode strained by up to 4%.", "r²SCAN+rVV10": -0.12, "PBEsol": -0.11, "LDA": -0.1, "RPBE": -0.11, "TASK": -0.13}, {"member": "Ru(0001)", "note": "Its cell has 46 Å², with an electrode strained by up to 3%.", "r²SCAN+rVV10": -0.23, "PBEsol": -0.19, "LDA": -0.2, "RPBE": -0.2, "TASK": -0.24}, {"member": "Si-ended CoSi₂(111)", "note": "Its cell has 46 Å², with an electrode strained by up to 4%.", "r²SCAN+rVV10": -0.07, "PBEsol": -0.1, "LDA": -0.11, "RPBE": -0.09}, {"member": "Si-ended NiSi₂(111)", "note": "Its cell has 46 Å², with an electrode strained by up to 6%. The film is reconstructed at the face that the polarisation points away from, which can move a barrier by several tenths of an eV.", "r²SCAN+rVV10": -0.4}, {"member": "Ti(0001)", "note": "Its cell has 46 Å², with an electrode strained by up to 7%. It has doubts on a distorted electrode. ", "r²SCAN+rVV10": -0.1, "PBEsol": -0.08, "LDA": -0.08, "RPBE": -0.08, "TASK": -0.1}, {"member": "V(111)", "note": "Its cell has 46 Å², with an electrode strained by up to 2%. It has doubts on a distorted electrode and spin.", "r²SCAN+rVV10": -0.16, "PBEsol": -0.13, "LDA": -0.13, "RPBE": -0.14}, {"member": "V-ended VN(111)", "note": "Its cell has 46 Å², with an electrode strained by up to 6%. It has doubts on a distorted electrode.", "r²SCAN+rVV10": -0.31, "PBEsol": -0.26, "LDA": -0.25, "RPBE": -0.29}, {"member": "W(111)", "note": "Its cell has 46 Å², with an electrode strained by up to 7%.", "r²SCAN+rVV10": -0.17, "PBEsol": -0.15, "LDA": -0.16, "RPBE": -0.16, "TASK": -0.17}, {"member": "W-ended WN(0001)", "note": "Its cell has 46 Å², with an electrode strained by up to 4%.", "r²SCAN+rVV10": -0.61, "PBEsol": -0.54, "LDA": -0.54, "RPBE": -0.55, "TASK": -0.66}]}, {"quantity": "the top electrode's effective screening length, in Å", "methods_and_checks": ["Each is a shorted, periodic stack at 0 K, relaxed in r²SCAN+rVV10 in VASP from one domain, with interfaces that the learned potential PET-MAD proposed. The other methods are single points on that structure. The electrodes are strained onto the film, by amounts and in cells that can differ between members. An alloy is one ordered arrangement. A stack with an electrode of pure Fe, Co or Ni has collinear spin, and any other has no spin, even if it's magnetic. A barrier is the distance from the Fermi level to the film's band edge, extrapolated to its outermost cations along the straight line of the electrostatic potential at its middle's atoms, whose slope is the field. In a polar (001) fluorite that line is fitted with a tail from each face, which falls to 31% a plane, so its field is the one that the middle would have without the faces' distortions. The effective screening length is ε₀ times the barrier's change on switching, over the displacement field's. A cubic electrode on a perovskite starts from one registry in both polarities, and otherwise each polarity has its own lowest interfaces. A change in their bonding can outweigh the imperfect screening, and reverse the sign. The barriers' changes on switching also miss our mark. Eight are a mean of 0.7 eV (130%) from measured ones, which is worse than guessing no change. SrRuO₃'s screening length on BaTiO₃ is 2.1 and 3.4 times two measured ones. An electrode twice as thick moved two stacks' changes by 0.05 eV (14 and 10%). Faces of nearly the same energy can have very different barriers, and the search can miss a lower one. Between HfO₂, Hf₀.₅Zr₀.₅O₂ and ZrO₂ on one electrode, beyond the usual shift between those films, 30% of the barriers differed by over 0.25 eV (14% of their mean), and the worst by 2.5 eV, which can reverse the change on switching. So such a difference may come from the face that was found, and not from the film or electrode."], "members": [{"member": "Ag(111)", "note": "Its cell has 46 Å², with an electrode strained by up to 6%.", "r²SCAN+rVV10": 0.087}, {"member": "Al(111)", "note": "Its cell has 46 Å², with an electrode strained by up to 4%.", "r²SCAN+rVV10": -0.015}, {"member": "Au(111)", "note": "Its cell has 46 Å², with an electrode strained by up to 7%. It has doubts on a distorted electrode.", "r²SCAN+rVV10": 0.051}, {"member": "Co(0001)", "note": "Its cell has 46 Å², with an electrode strained by up to 3%. It has doubts on a distorted electrode.", "r²SCAN+rVV10": -0.008}, {"member": "Cr(111)", "note": "Its cell has 46 Å², with an electrode strained by up to 7%. It has doubts on a distorted electrode and spin.", "r²SCAN+rVV10": -0.043}, {"member": "Cu(111)", "note": "Its cell has 46 Å², with an electrode strained by up to 5%.", "r²SCAN+rVV10": 0.021}, {"member": "Ir(111)", "note": "Its cell has 46 Å², with an electrode strained by up to 2%.", "r²SCAN+rVV10": -0.025}, {"member": "Mo(111)", "note": "Its cell has 46 Å², with an electrode strained by up to 7%.", "r²SCAN+rVV10": -0.04}, {"member": "Mo-ended MoN(0001)", "note": "Its cell has 46 Å², with an electrode strained by up to 5%.", "r²SCAN+rVV10": 0.033}, {"member": "N-ended MoN(0001)", "note": "Its cell has 46 Å², with an electrode strained by up to 5%. It has doubts on a distorted electrode.", "r²SCAN+rVV10": 0.056}, {"member": "N-ended VN(111)", "note": "Its cell has 46 Å², with an electrode strained by up to 6%. It has doubts on a distorted electrode."}, {"member": "N-ended WN(0001)", "note": "Its cell has 46 Å², with an electrode strained by up to 4%. The film is reconstructed at the face that the polarisation points towards, which can move a barrier by several tenths of an eV. It has doubts on a distorted electrode.", "r²SCAN+rVV10": 0.293}, {"member": "Ni(111)", "note": "Its cell has 46 Å², with an electrode strained by up to 3%.", "r²SCAN+rVV10": -0.015}, {"member": "Pd(111)", "note": "Its cell has 46 Å², with an electrode strained by up to 2%.", "r²SCAN+rVV10": 0.023}, {"member": "Pt(111)", "note": "Its cell has 46 Å², with an electrode strained by up to 3%.", "r²SCAN+rVV10": 0.012}, {"member": "Re(0001)", "note": "Its cell has 46 Å², with an electrode strained by up to 2%.", "r²SCAN+rVV10": 0.033}, {"member": "Rh(111)", "note": "Its cell has 46 Å², with an electrode strained by up to 4%.", "r²SCAN+rVV10": -0.016}, {"member": "Ru(0001)", "note": "Its cell has 46 Å², with an electrode strained by up to 3%.", "r²SCAN+rVV10": -0.028}, {"member": "Si-ended CoSi₂(111)", "note": "Its cell has 46 Å², with an electrode strained by up to 4%.", "r²SCAN+rVV10": -0.01}, {"member": "Si-ended NiSi₂(111)", "note": "Its cell has 46 Å², with an electrode strained by up to 6%. The film is reconstructed at the face that the polarisation points away from, which can move a barrier by several tenths of an eV.", "r²SCAN+rVV10": -0.047}, {"member": "Ti(0001)", "note": "Its cell has 46 Å², with an electrode strained by up to 7%. It has doubts on a distorted electrode. ", "r²SCAN+rVV10": -0.013}, {"member": "V(111)", "note": "Its cell has 46 Å², with an electrode strained by up to 2%. It has doubts on a distorted electrode and spin.", "r²SCAN+rVV10": -0.021}, {"member": "V-ended VN(111)", "note": "Its cell has 46 Å², with an electrode strained by up to 6%. It has doubts on a distorted electrode.", "r²SCAN+rVV10": -0.038}, {"member": "W(111)", "note": "Its cell has 46 Å², with an electrode strained by up to 7%.", "r²SCAN+rVV10": -0.021}, {"member": "W-ended WN(0001)", "note": "Its cell has 46 Å², with an electrode strained by up to 4%.", "r²SCAN+rVV10": -0.064}]}, {"quantity": "the field along the polarisation, in MV/cm", "methods_and_checks": ["Each is a shorted, periodic stack at 0 K, relaxed in r²SCAN+rVV10 in VASP from one domain, with interfaces that the learned potential PET-MAD proposed. The other methods are single points on that structure. The electrodes are strained onto the film, by amounts and in cells that can differ between members. An alloy is one ordered arrangement. A stack with an electrode of pure Fe, Co or Ni has collinear spin, and any other has no spin, even if it's magnetic. A barrier is the distance from the Fermi level to the film's band edge, extrapolated to its outermost cations along the straight line of the electrostatic potential at its middle's atoms, whose slope is the field. In a polar (001) fluorite that line is fitted with a tail from each face, which falls to 31% a plane, so its field is the one that the middle would have without the faces' distortions. A cubic electrode on a perovskite starts from one registry in both polarities, and otherwise each polarity has its own lowest interfaces. A change in their bonding can outweigh the imperfect screening, and reverse the sign. The barriers' changes on switching also miss our mark. Eight are a mean of 0.7 eV (130%) from measured ones, which is worse than guessing no change. SrRuO₃'s screening length on BaTiO₃ is 2.1 and 3.4 times two measured ones. An electrode twice as thick moved two stacks' changes by 0.05 eV (14 and 10%). Faces of nearly the same energy can have very different barriers, and the search can miss a lower one. Between HfO₂, Hf₀.₅Zr₀.₅O₂ and ZrO₂ on one electrode, beyond the usual shift between those films, 30% of the barriers differed by over 0.25 eV (14% of their mean), and the worst by 2.5 eV, which can reverse the change on switching. So such a difference may come from the face that was found, and not from the film or electrode."], "members": [{"member": "Ag(111)", "note": "Its cell has 46 Å², with an electrode strained by up to 6%.", "r²SCAN+rVV10": -3.23, "PBEsol": -3.17, "LDA": -3.21, "RPBE": -3.06, "TASK": -3.69}, {"member": "Al(111)", "note": "Its cell has 46 Å², with an electrode strained by up to 4%.", "r²SCAN+rVV10": 0.76, "PBEsol": 0.74, "LDA": 0.8, "RPBE": 0.73, "TASK": 1.06}, {"member": "Au(111)", "note": "Its cell has 46 Å², with an electrode strained by up to 7%. It has doubts on a distorted electrode.", "r²SCAN+rVV10": -2.1, "PBEsol": -1.89, "LDA": -1.88, "RPBE": -1.94, "TASK": -2.68}, {"member": "Co(0001)", "note": "Its cell has 46 Å², with an electrode strained by up to 3%. It has doubts on a distorted electrode.", "r²SCAN+rVV10": 0.38, "PBEsol": 0.15, "LDA": 0.1, "RPBE": 0.25}, {"member": "Cr(111)", "note": "Its cell has 46 Å², with an electrode strained by up to 7%. It has doubts on a distorted electrode and spin.", "r²SCAN+rVV10": 2.62, "PBEsol": 2.21, "LDA": 2.15, "RPBE": 2.34}, {"member": "Cu(111)", "note": "Its cell has 46 Å², with an electrode strained by up to 5%.", "r²SCAN+rVV10": -0.93, "PBEsol": -0.97, "LDA": -1.03, "RPBE": -0.86}, {"member": "Ir(111)", "note": "Its cell has 46 Å², with an electrode strained by up to 2%.", "r²SCAN+rVV10": 1.35, "PBEsol": 1.21, "LDA": 1.19, "RPBE": 1.25, "TASK": 1.38}, {"member": "Mo(111)", "note": "Its cell has 46 Å², with an electrode strained by up to 7%.", "r²SCAN+rVV10": 2.38, "PBEsol": 1.89, "LDA": 1.83, "RPBE": 2.0, "TASK": 2.76}, {"member": "Mo-ended MoN(0001)", "note": "Its cell has 46 Å², with an electrode strained by up to 5%.", "r²SCAN+rVV10": -1.41, "PBEsol": -1.26, "LDA": -1.22, "RPBE": -1.29, "TASK": -1.66}, {"member": "N-ended MoN(0001)", "note": "Its cell has 46 Å², with an electrode strained by up to 5%. It has doubts on a distorted electrode.", "r²SCAN+rVV10": -2.11, "PBEsol": -1.69, "LDA": -1.65, "RPBE": -1.73, "TASK": -2.29}, {"member": "N-ended VN(111)", "note": "Its cell has 46 Å², with an electrode strained by up to 6%. It has doubts on a distorted electrode."}, {"member": "N-ended WN(0001)", "note": "Its cell has 46 Å², with an electrode strained by up to 4%. The film is reconstructed at the face that the polarisation points towards, which can move a barrier by several tenths of an eV. It has doubts on a distorted electrode.", "r²SCAN+rVV10": -6.18, "PBEsol": -5.46, "LDA": -5.32, "RPBE": -5.68, "TASK": -7.06}, {"member": "Ni(111)", "note": "Its cell has 46 Å², with an electrode strained by up to 3%.", "r²SCAN+rVV10": 0.75, "LDA": 0.19, "RPBE": 0.46}, {"member": "Pd(111)", "note": "Its cell has 46 Å², with an electrode strained by up to 2%.", "r²SCAN+rVV10": -1.03, "PBEsol": -1.01, "LDA": -1.03, "RPBE": -0.99, "TASK": -1.1}, {"member": "Pt(111)", "note": "Its cell has 46 Å², with an electrode strained by up to 3%.", "r²SCAN+rVV10": -0.58, "PBEsol": -0.54, "LDA": -0.57, "RPBE": -0.49, "TASK": -0.69}, {"member": "Re(0001)", "note": "Its cell has 46 Å², with an electrode strained by up to 2%.", "r²SCAN+rVV10": -1.46, "PBEsol": -1.23, "LDA": -1.17, "RPBE": -1.26, "TASK": -1.74}, {"member": "Rh(111)", "note": "Its cell has 46 Å², with an electrode strained by up to 4%.", "r²SCAN+rVV10": 0.82, "PBEsol": 0.73, "LDA": 0.7, "RPBE": 0.73, "TASK": 0.86}, {"member": "Ru(0001)", "note": "Its cell has 46 Å², with an electrode strained by up to 3%.", "r²SCAN+rVV10": 1.54, "PBEsol": 1.31, "LDA": 1.34, "RPBE": 1.35, "TASK": 1.64}, {"member": "Si-ended CoSi₂(111)", "note": "Its cell has 46 Å², with an electrode strained by up to 4%.", "r²SCAN+rVV10": 0.5, "PBEsol": 0.68, "LDA": 0.74, "RPBE": 0.62}, {"member": "Si-ended NiSi₂(111)", "note": "Its cell has 46 Å², with an electrode strained by up to 6%. The film is reconstructed at the face that the polarisation points away from, which can move a barrier by several tenths of an eV.", "r²SCAN+rVV10": 2.73, "PBEsol": 2.38, "LDA": 2.36, "RPBE": 2.46}, {"member": "Ti(0001)", "note": "Its cell has 46 Å², with an electrode strained by up to 7%. It has doubts on a distorted electrode. ", "r²SCAN+rVV10": 0.68, "PBEsol": 0.54, "LDA": 0.52, "RPBE": 0.56, "TASK": 0.71}, {"member": "V(111)", "note": "Its cell has 46 Å², with an electrode strained by up to 2%. It has doubts on a distorted electrode and spin.", "r²SCAN+rVV10": 1.06, "PBEsol": 0.91, "LDA": 0.89, "RPBE": 0.96}, {"member": "V-ended VN(111)", "note": "Its cell has 46 Å², with an electrode strained by up to 6%. It has doubts on a distorted electrode.", "r²SCAN+rVV10": 2.11, "PBEsol": 1.78, "LDA": 1.69, "RPBE": 1.93}, {"member": "W(111)", "note": "Its cell has 46 Å², with an electrode strained by up to 7%.", "r²SCAN+rVV10": 1.12, "PBEsol": 1.03, "LDA": 1.05, "RPBE": 1.07, "TASK": 1.15}, {"member": "W-ended WN(0001)", "note": "Its cell has 46 Å², with an electrode strained by up to 4%.", "r²SCAN+rVV10": 4.14, "PBEsol": 3.67, "LDA": 3.65, "RPBE": 3.73, "TASK": 4.46}]}]}